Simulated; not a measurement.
{"material": "amorphous Al₇₆Si₂₄ oxynitride with 48% N", "nominal_atomic_percent": {"Al": 32.95, "N": 27.19, "O": 29.45, "Si": 10.41}, "how_its_cells_were_made": "The learned potential PET-MAD-S 1.6 cooled 6 melts of about 102 atoms (starting temperature 3900 to 4100 K) at 85 to 91 K/ps, with its pressure corrected to DFT's, to 45% of their starting temperature, and then to 300 K in a few ps. VASP, in r²SCAN+rVV10 without spin, then relaxed each glass's atoms and volume at 0 K. Springs kept the hot anions from pairing. So fast a quench leaves more disorder than a real glass has, and the composition may really crystallise or unmix.", "cells": 6, "density": {"method": "The volume that VASP's r²SCAN+rVV10 gave after the learned potential's quench.", "known_error": "It was 4% from the measured density (root mean square) in 45 oxide glasses and dense films.", "g_per_cm3": 3.08}, "thermal_conductivity": {"method": "Calculated by the harmonic theory of Allen and Feldman, in r²SCAN+rVV10 without spin, by our plane-wave PAW DFT code. That relaxed each cell's atoms again at its volume, to 0.003 eV/Å, and found its force constants by perturbation theory, at 500 eV and Γ. They were interpolated to 4×4×4 wavevectors, with the long-ranged forces of the Born charges. A mode's diffusivity sums its couplings to the others by the heat flux, and we gave that sum's delta function a Gaussian's standard deviation of 1.5 to 1.7 meV, which is four spacings of the lower half of the modes. The modes have Bose–Einstein statistics, and the structure is frozen at every temperature. Anharmonicity, the long free paths of sound waves, any electrons' heat and a film's interfaces are left out.", "known_error": "It usually reads low, and it failed its check on films. For about 55 bulk oxide glasses at room temperature, it gave a median 0.8 of the measured value, and 0.65 to 1.1 for eight in ten. About a quarter of those were measured as diffusivities, which we multiplied by our own heat capacities. For 19 oxide and nitride films the median was 0.8 too, but that range was 0.5 to 1.6, and it predicted the changes between one laboratory's films no better than assuming none. In–Zn and In–Ga–Zn oxides read 0.45 to 0.75, and no oxide of Hf or Zr could be checked. Other temperatures are nearly unchecked, and the cold values can be much lower still, as Si₃N₄'s was at 100 K.", "numerical_tests": "In tests on three to fourteen oxide cells each, other k-points, a higher cutoff or HSE06 moved the value at 300 K by under 2%. Twice the atoms moved Al₂O₃'s by 2%, and SiO₂'s by −1 ± 8%. VASP's force constants, with our own sum, agreed within 3% in two cells.", "cautions": ["Some of these results are doubtful; see the notes after them."], "at_300_k_w_per_m_k": 1.44, "its_standard_error_over_the_cells": 0.01, "by_cell_at_300_k_w_per_m_k": {"1": 1.45, "2": 1.5, "3": 1.42, "4": 1.44, "5": 1.43, "6": 1.42}, "thermal_diffusivity_at_300_k_mm2_per_s": 0.62, "by_temperature_w_per_m_k": {"100 K": 0.54, "150 K": 0.869, "200 K": 1.12, "250 K": 1.31, "300 K": 1.44, "400 K": 1.62, "500 K": 1.72, "600 K": 1.79}, "notes_on_the_results": {"cautions": ["In cells 1 and 6, the Bragg reflections are near or over our limit for a glass, so there may be some crystalline order.", "In every cell, halving or doubling the Gaussian changes the value at 100 K by 11 to 15%."]}}, "minimum_thermal_conductivity": {"method": "Cahill and Pohl's formula, for comparison, with the speeds of sound from Voigt's averages of VASP's r²SCAN+rVV10 elastic constants. For those a learned potential proposed how the ions follow a strain.", "known_error": "For about 75 oxides and nitrides, the value at 300 K was a median 1.0 times the measured one, and 0.7 to 1.6 for eight in ten. Such cells' Young's moduli average about a fifth under the measured ones, so the speeds are probably a tenth low.", "longitudinal_and_transverse_speeds_km_per_s": [8.88, 5.02], "at_300_k_w_per_m_k": 1.5, "at_high_temperature_w_per_m_k": 2.1}, "thermodynamics": {"method": "Our harmonic sums over the same r²SCAN+rVV10 modes of our DFT code, at constant volume.", "known_error": "They weren't checked against measurements. They leave out anharmonicity, expansion, the glass transition and the configurational entropy.", "heat_capacity_j_per_g_k": {"100 K": 0.2, "150 K": 0.369, "200 K": 0.522, "250 K": 0.651, "300 K": 0.756, "400 K": 0.904, "500 K": 0.997, "600 K": 1.06}, "vibrational_entropy_at_300_k_j_per_k_and_mole_of_atoms": 12.1, "zero_point_energy_mev_per_atom": 96.9}, "vibrations": {"method": "Our sums over the same harmonic r²SCAN+rVV10 modes and Allen–Feldman diffusivities of our DFT code, with the cells pooled. A participation ratio is 1 where all atoms share a mode's energy equally.", "known_error": "They weren't checked against measurements. In four cells of various glasses, VASP's wavenumbers agreed within about 5 cm⁻¹ (root mean square). So small a cell describes the lowest band poorly, and overstates a localised mode's participation ratio.", "columns": ["per cent of the modes", "their mean diffusivity in mm²/s", "per cent of the conductivity at 300 K", "their mean participation ratio at Γ", "per cent of the infrared intensity at Γ, by the Born charges of every cell"], "by_wavenumber_per_cm": {"0 to 100": [1.4, 2.025, 7.6, 0.22, 0.1], "100 to 200": [9.1, 0.878, 19.9, 0.45, 1.7], "200 to 300": [14.1, 0.74, 24.2, 0.47, 3.4], "300 to 400": [14.6, 0.666, 20.2, 0.48, 5.8], "400 to 500": [11.6, 0.558, 11.7, 0.46, 8.7], "500 to 600": [11.6, 0.438, 7.7, 0.42, 13.7], "600 to 700": [10.9, 0.297, 4.0, 0.35, 18.0], "700 to 800": [9.5, 0.244, 2.3, 0.26, 18.7], "800 to 900": [7.7, 0.252, 1.5, 0.22, 14.3], "900 to 1000": [5.2, 0.217, 0.7, 0.13, 7.4], "1000 to 1100": [3.2, 0.172, 0.3, 0.07, 5.2], "1100 to 1200": [1.2, 0.133, 0.1, 0.04, 2.6], "1200 to 1300": [0.1, 0.096, 0.0, 0.03, 0.3]}}, "dielectric_response": {"method": "Perturbation theory in r²SCAN+rVV10 by our DFT code, on a shifted 2×2×2 mesh, with the ions' part from the harmonic modes at Γ. One soft mode can dominate that part in a cell, so these are medians over every cell.", "known_error": "These weren't themselves checked against measurements. In 356 oxide cells both constants were a median 2% above those of a method in VASP, whose static constant erred by about 25% against measured oxides. That one was 1.6 to 1.8 times too high for five of nine films with much La or Zr, and only 0.4 to 0.6 of the four highest measured constants, those of Nb₂O₅, SrTa₂O₆, LaLuO₃ and a bismuth borate.", "electronic_dielectric_constant": 3.46, "static_dielectric_constant": 9.06, "mean_born_charges_e": {"Al": 2.72, "N": -2.32, "O": -2.01, "Si": 3.1}}, "run_times": ["r²SCAN+rVV10 relaxation, perturbation theory with a field and Allen–Feldman sums in our DFT code, 6 runs (99 to 104 atoms): 311 to 457 s each on 16 vCPUs (AMD EPYC)."]}